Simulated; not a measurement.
{"material": "amorphous SiO₂/largely crystalline HfO₂ with an oxide layer of 75% Zr and 25% P", "family": "dipole layers between amorphous silica and largely crystalline hafnia", "design": {"dopant": "P", "codopant": "Zr", "share": 75}, "added_cations_1e14_per_cm2": {"P": 1.81, "Zr": 5.44}, "method": "Learned potentials made this structure. NEP89 quenched the two films, and PET-MAD relaxed them, and then, with every mass set to 25 u, melted the middle of the stack at 5000 K, held it at 3200 K for 4.5 ps, cooled it to 1400 K in 9 ps and then to 100 K, and relaxed it. r²SCAN at 500 eV (PAW, Γ point, dipole correction) then relaxed it for up to 12 steps, towards 0.12 eV/Å. Atoms tagged 0 stayed where the potentials put them, and those tagged 2 moved as one body. The undoped stacks' and crystalline oxides' values were calculated beforehand in the DFT code, with the same PAW files. A threshold shift is the vacuum step of a blank, which is the same stack with a layer of HfO₂, less this stack's. In trials with P alone, no chain of bonds joined the silica to the hafnia in 3 of 16 cells. The shift of such a cell is that of two separate faces with the oxide between them, and not of a bonded gate stack.", "check_against_measurements": "This method missed its check: for six elements, differences between mean shifts were 0.32 V off, where 0.25 was allowed and predicting no change gives 0.44. That supports a large change's direction, and not its size. The other quantities are unchecked. No measured shift was compared for P. No measured shift was compared for Zr.", "limits": "There is no silicon channel, gate metal or fixed charge, and the layer was put at the interface by hand. The potentials have no explicit long-range electrostatics. PET-MAD's energies favour large dipoles more than r²SCAN's do, so it probably exaggerates differences between layers. The slab's free faces can set its gap. The melt's height is fixed by an assumed volume for each oxide, which the added thickness mostly repeats.", "note": "This is one small glass. Its step scatters from glass to glass by 0.6 to 1.2 V, depending on the layer, so only the mean of many is a prediction. A state's shares are as the DFT code divides it among the atoms, and another division would give other shares.", "zero_of_the_shifts": "The blank only adds HfO₂ to HfO₂, which should shift nothing, yet its vacuum step lies 0.26 ± 0.05 V from that of the stack with no layer, for an unknown cause. So the zero of these shifts is unsure by about that much, and those from the blank were mostly more negative than the measured ones. This layer's mean shift is negative from the blank and positive from the stack with no layer, so the calculation doesn't show which way it moves a threshold.", "threshold_shift_of_all_cells_V": {"mean": -0.114, "standard_error": 0.075, "cells": 125, "mean_from_the_stack_with_no_layer": 0.138}, "r2SCAN": {"vacuum_step_hafnia_less_silica_eV": 0.172, "slab_gap_eV": 3.841, "highest_filled_state_shares": {"O": 0.96, "Si": 0.0, "Hf": 0.04, "Zr": 0.0, "P": 0.0}, "lowest_empty_state_shares": {"O": 0.68, "Si": 0.3, "Hf": 0.0, "Zr": 0.01, "P": 0.0}, "threshold_shift_V": -1.665, "largest_force_left_eV_per_angstrom": 0.112, "dopants": {"P": {"effective_coordination_number": 3.98, "oxygen_bond_angstrom": 1.538, "share_of_its_oxygens_on_Si": 0.0, "share_of_its_oxygens_on_Hf": 0.38}, "Zr": {"effective_coordination_number": 4.96, "oxygen_bond_angstrom": 2.051, "share_of_its_oxygens_on_Si": 0.2, "share_of_its_oxygens_on_Hf": 0.56}}, "Si_O_Si_bridges": 45, "oxygens_on_one_Si": 5, "O_O_bonds": 0}, "HSE06_on_that_structure": {"vacuum_step_hafnia_less_silica_eV": 0.118, "slab_gap_eV": 4.852}, "structure_from_the_learned_potentials": {"cell_angstrom": [10.5, 10.5, 30.0], "elements": "O Si Si O O Si Si O O Si O O Si O O O O O Si O O O O O O O O O Si O O Si O O O Si Si O O O Si O O O Si O O Si O O Si Si Si O Si O O O O Si O O Si Si Si O Si Si O O O O Hf Hf O Hf Hf O O O Hf Hf O O O O O O O O O O Hf O O O Hf Hf Hf O O O O O O Hf O Hf O O O O O O O O O Hf Hf Hf O O O Hf O O O Hf O O Hf Hf Hf O O Hf O O Hf O O Hf O Hf O O O Zr O P Zr O O P Zr O Zr O Zr O Zr O O O O O O O O", "tags": "1000101111101001001100001010101011101111000010000101110001101010001001101211121122121222121222211212211122211212112222212111111212112122221111221111111111111111111111111", "positions_angstrom": [[10.43, 0.246, 10.077], [2.773, 7.508, 6.337], [5.548, 6.995, 7.142], [3.584, 1.217, 8.082], [2.406, 1.863, 10.277], [3.217, 6.475, 8.848], [0.03, 5.021, 10.817], [3.034, 3.097, 12.595], [3.725, 10.19, 10.454], [3.446, 9.597, 11.987], [8.461, 2.497, 9.344], [2.497, 7.604, 7.937], [1.884, 2.644, 11.565], [8.548, 8.969, 6.18], [0.393, 4.509, 6.916], [0.851, 8.454, 16.202], [6.854, 7.806, 7.654], [10.115, 5.268, 9.279], [3.706, 1.131, 9.685], [4.733, 8.68, 12.359], [9.142, 8.653, 8.75], [6.147, 5.694, 6.38], [2.276, 0.732, 5.95], [8.913, 0.657, 7.717], [1.197, 3.947, 10.948], [10.33, 0.14, 5.572], [0.703, 1.673, 12.231], [8.212, 4.478, 7.623], [10.107, 0.735, 11.568], [4.796, 1.503, 5.8], [9.213, 4.277, 11.437], [2.027, 4.667, 6.87], [2.879, 6.74, 10.392], [9.15, 10.034, 12.124], [5.026, 2.023, 10.044], [0.05, 9.358, 9.17], [5.417, 3.591, 9.855], [3.215, 0.274, 13.061], [6.606, 10.381, 12.684], [2.152, 8.595, 12.102], [6.69, 4.342, 7.08], [7.545, 0.778, 5.456], [4.416, 7.71, 6.185], [2.776, 3.269, 6.46], [7.73, 0.22, 11.65], [5.593, 3.934, 8.223], [2.401, 5.958, 5.902], [9.656, 5.201, 7.732], [9.346, 6.672, 7.121], [8.574, 1.752, 11.696], [8.824, 0.057, 6.185], [4.148, 4.339, 12.438], [1.612, 7.455, 11.102], [0.81, 8.264, 9.988], [1.202, 10.078, 6.277], [2.55, 5.073, 8.358], [4.798, 6.534, 8.502], [0.529, 6.342, 11.604], [4.405, 4.455, 10.793], [6.364, 1.635, 6.213], [6.785, 3.763, 10.732], [6.475, 1.238, 7.795], [8.253, 3.177, 10.798], [3.366, 1.736, 6.567], [7.773, 1.135, 8.779], [0.888, 9.844, 7.868], [5.858, 9.084, 13.449], [8.456, 7.984, 7.445], [6.737, 3.186, 5.968], [5.441, 3.969, 13.348], [7.381, 0.183, 10.065], [1.851, 8.677, 5.684], [4.48, 3.87, 20.305], [4.516, 2.268, 24.118], [3.419, 9.995, 16.61], [7.785, 3.629, 20.448], [10.131, 0.73, 19.044], [2.764, 1.12, 24.542], [1.925, 1.878, 15.777], [4.626, 5.057, 18.746], [2.762, 10.186, 23.015], [6.268, 10.184, 23.013], [5.137, 9.698, 14.766], [4.515, 3.521, 22.536], [7.282, 7.356, 19.363], [6.267, 8.812, 24.483], [9.766, 8.811, 24.494], [8.026, 8.773, 22.531], [4.885, 2.075, 15.348], [2.763, 6.373, 24.543], [6.306, 10.08, 20.918], [4.515, 0.797, 22.727], [9.763, 4.931, 23.019], [8.015, 6.049, 22.723], [6.266, 1.12, 24.541], [0.651, 2.035, 20.072], [5.844, 6.394, 18.059], [4.515, 7.519, 24.115], [1.114, 8.76, 20.365], [1.007, 8.773, 22.531], [8.018, 3.523, 22.534], [9.842, 10.111, 20.843], [6.218, 4.79, 20.981], [9.766, 7.719, 20.275], [1.014, 0.8, 22.726], [2.762, 4.932, 23.021], [4.514, 6.046, 22.728], [1.025, 3.876, 19.872], [6.139, 2.4, 19.891], [6.267, 3.561, 24.489], [0.136, 3.595, 16.024], [8.017, 0.8, 22.723], [7.877, 2.037, 14.392], [7.674, 4.817, 18.748], [1.014, 3.522, 22.539], [2.761, 8.812, 24.483], [6.265, 6.371, 24.542], [8.017, 2.267, 24.117], [6.265, 4.933, 23.018], [2.441, 8.353, 17.475], [4.516, 8.772, 22.531], [7.355, 2.949, 16.918], [2.831, 9.932, 20.836], [8.946, 4.286, 16.907], [5.539, 5.256, 16.119], [9.579, 1.274, 17.127], [9.635, 4.758, 20.772], [8.017, 7.519, 24.114], [6.517, 7.726, 16.527], [9.761, 3.559, 24.493], [9.136, 6.222, 19.158], [5.424, 9.414, 16.837], [1.012, 7.52, 24.116], [2.659, 4.669, 20.811], [9.762, 6.367, 24.544], [9.765, 10.181, 23.017], [9.765, 1.116, 24.544], [1.013, 6.048, 22.728], [4.483, 0.454, 20.295], [4.544, 7.996, 18.122], [8.875, 6.368, 17.102], [7.988, 8.981, 20.387], [2.765, 3.562, 24.494], [1.014, 2.266, 24.121], [1.876, 7.425, 19.149], [8.217, 10.214, 18.858], [9.854, 7.525, 14.388], [6.478, 3.329, 15.003], [6.884, 7.912, 13.792], [1.586, 3.236, 16.436], [3.492, 0.802, 15.008], [3.549, 5.656, 13.147], [8.648, 2.223, 19.366], [10.219, 8.747, 15.245], [8.717, 0.633, 15.539], [1.071, 9.843, 18.654], [3.812, 5.613, 15.175], [5.304, 0.215, 18.469], [7.976, 6.996, 15.283], [10.391, 10.124, 14.568], [7.083, 1.373, 18.278], [10.39, 4.811, 18.407], [1.828, 3.228, 17.935], [2.503, 4.271, 15.756], [8.049, 4.914, 15.157], [6.964, 0.243, 16.5], [3.572, 2.125, 20.059], [3.147, 7.165, 16.017], [8.854, 8.975, 16.0]]}, "structure_after_r2SCAN": {"cell_angstrom": [10.5, 10.5, 30.0], "elements": "O Si Si O O Si Si O O Si O O Si O O O O O Si O O O O O O O O O Si O O Si O O O Si Si O O O Si O O O Si O O Si O O Si Si Si O Si O O O O Si O O Si Si Si O Si Si O O O O Hf Hf O Hf Hf O O O Hf Hf O O O O O O O O O O Hf O O O Hf Hf Hf O O O O O O Hf O Hf O O O O O O O O O Hf Hf Hf O O O Hf O O O Hf O O Hf Hf Hf O O Hf O O Hf O O Hf O Hf O O O Zr O P Zr O O P Zr O Zr O Zr O Zr O O O O O O O O", "tags": "1000101111101001001100001010101011101111000010000101110001101010001001101211121122121222121222211212211122211212112222212111111212112122221111221111111111111111111111111", "positions_angstrom": [[10.432, 0.226, 10.088], [2.773, 7.508, 6.337], [5.548, 6.995, 7.142], [3.584, 1.217, 8.082], [2.369, 1.86, 10.249], [3.217, 6.475, 8.848], [0.002, 5.014, 10.823], [3.01, 3.108, 12.55], [3.667, 10.157, 10.385], [3.401, 9.602, 11.934], [8.458, 2.498, 9.337], [2.497, 7.604, 7.937], [1.851, 2.622, 11.551], [8.548, 8.969, 6.18], [0.393, 4.509, 6.916], [0.821, 8.556, 16.048], [6.854, 7.806, 7.654], [10.115, 5.268, 9.279], [3.674, 1.124, 9.684], [4.684, 8.678, 12.289], [9.142, 8.653, 8.75], [6.147, 5.694, 6.38], [2.276, 0.732, 5.95], [8.913, 0.657, 7.717], [1.138, 3.912, 10.934], [10.33, 0.14, 5.572], [0.684, 1.648, 12.226], [8.212, 4.478, 7.623], [10.088, 0.702, 11.581], [4.796, 1.503, 5.8], [9.167, 4.291, 11.423], [2.027, 4.667, 6.87], [2.866, 6.754, 10.382], [9.094, 10.009, 12.093], [4.994, 2.009, 10.053], [0.05, 9.358, 9.17], [5.388, 3.574, 9.845], [3.191, 0.325, 12.947], [6.52, 10.439, 12.6], [2.102, 8.609, 12.089], [6.69, 4.342, 7.08], [7.545, 0.778, 5.456], [4.416, 7.71, 6.185], [2.776, 3.269, 6.46], [7.697, 0.22, 11.618], [5.593, 3.934, 8.223], [2.401, 5.958, 5.902], [9.656, 5.201, 7.732], [9.346, 6.672, 7.121], [8.567, 1.734, 11.664], [8.824, 0.057, 6.185], [4.08, 4.382, 12.361], [1.592, 7.447, 11.101], [0.797, 8.235, 9.962], [1.202, 10.078, 6.277], [2.55, 5.073, 8.358], [4.798, 6.534, 8.502], [0.516, 6.329, 11.6], [4.353, 4.466, 10.714], [6.364, 1.635, 6.213], [6.754, 3.731, 10.719], [6.475, 1.238, 7.795], [8.23, 3.17, 10.795], [3.366, 1.736, 6.567], [7.773, 1.135, 8.779], [0.888, 9.844, 7.868], [5.809, 9.122, 13.362], [8.456, 7.984, 7.445], [6.737, 3.186, 5.968], [5.402, 4.051, 13.217], [7.372, 0.172, 10.032], [1.851, 8.677, 5.684], [4.393, 4.06, 20.113], [4.424, 2.513, 23.914], [3.395, 10.113, 16.486], [7.683, 3.832, 20.251], [10.074, 0.934, 18.882], [2.673, 1.365, 24.338], [1.901, 1.978, 15.646], [4.544, 5.18, 18.499], [2.671, 10.431, 22.81], [6.177, 10.429, 22.808], [5.097, 9.742, 14.668], [4.424, 3.766, 22.332], [7.248, 7.542, 19.188], [6.176, 9.056, 24.278], [9.674, 9.056, 24.29], [7.935, 9.018, 22.327], [4.864, 2.165, 15.244], [2.672, 6.618, 24.339], [6.244, 10.297, 20.715], [4.424, 1.042, 22.523], [9.672, 5.176, 22.814], [7.924, 6.294, 22.519], [6.175, 1.364, 24.337], [0.549, 2.192, 19.994], [5.832, 6.502, 17.928], [4.424, 7.764, 23.91], [1.031, 8.954, 20.187], [0.916, 9.018, 22.327], [7.926, 3.768, 22.33], [9.757, 10.318, 20.65], [6.132, 5.025, 20.758], [9.695, 7.922, 20.085], [0.923, 1.045, 22.521], [2.671, 5.177, 22.817], [4.423, 6.291, 22.524], [0.927, 4.025, 19.788], [6.082, 2.616, 19.699], [6.176, 3.806, 24.285], [0.124, 3.718, 15.867], [7.926, 1.045, 22.518], [7.818, 2.119, 14.244], [7.595, 5.034, 18.537], [0.923, 3.767, 22.334], [2.67, 9.057, 24.278], [6.174, 6.616, 24.337], [7.926, 2.512, 23.912], [6.174, 5.178, 22.814], [2.406, 8.491, 17.338], [4.425, 9.016, 22.327], [7.301, 3.08, 16.76], [2.732, 10.126, 20.634], [8.939, 4.38, 16.783], [5.524, 5.36, 15.927], [9.559, 1.445, 16.932], [9.54, 4.979, 20.592], [7.926, 7.764, 23.91], [6.502, 7.805, 16.386], [9.67, 3.804, 24.288], [9.104, 6.411, 18.972], [5.407, 9.513, 16.728], [0.92, 7.765, 23.911], [2.586, 4.872, 20.608], [9.671, 6.612, 24.339], [9.674, 10.426, 22.812], [9.674, 1.361, 24.339], [0.922, 6.292, 22.523], [4.398, 0.618, 20.117], [4.523, 8.127, 18.002], [8.922, 6.487, 16.909], [7.922, 9.178, 20.207], [2.674, 3.807, 24.29], [0.923, 2.511, 23.916], [1.812, 7.597, 19.008], [8.161, 10.423, 18.689], [9.841, 7.627, 14.22], [6.446, 3.438, 14.879], [6.871, 7.974, 13.642], [1.545, 3.322, 16.332], [3.468, 0.906, 14.902], [3.44, 5.69, 13.035], [8.592, 2.475, 19.108], [10.195, 8.844, 15.084], [8.678, 0.734, 15.399], [0.987, 10.019, 18.462], [3.767, 5.714, 15.066], [5.234, 0.383, 18.293], [7.966, 7.069, 15.149], [10.376, 10.222, 14.413], [7.001, 1.538, 18.117], [10.331, 4.926, 18.269], [1.719, 3.271, 17.835], [2.51, 4.354, 15.712], [8.039, 4.999, 15.015], [6.942, 0.342, 16.361], [3.509, 2.298, 19.911], [3.132, 7.286, 15.891], [8.83, 9.068, 15.835]]}, "run_times": ["melt and quench of 2 cells with the learned potential PET-MAD, 64 runs (169 atoms): 2,249 to 5,240 s each on 4 vCPUs (AMD EPYC, Intel Xeon).", "r²SCAN relaxation, 126 runs (169 atoms): 118 to 813 s each on 16 vCPUs (AMD EPYC, Intel Xeon).", "HSE06 single point, 3 runs (169 atoms): 500 to 731 s each on 16 vCPUs (AMD EPYC)."]}